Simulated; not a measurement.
{"formula": "La2Cu4AgGa3", "space_group": "P-4m2", "property": "electric field gradients and quadrupole couplings", "method": {"name": "r²SCAN", "program": "dft", "known_error": "In our tests on 74 crystals, 83 quadrupole couplings of various elements lay typically 10% from the measured ones, and within 25% four times in five, though small ones can be far off."}, "notes": ["The gradients are for atoms at rest. Vzz is the tensor's principal value of largest size. A coupling is the size of eQVzz/h, for the isotope's tabulated quadrupole moment Q (Stone, IAEA, INDC(NDS)-0833, 2021). A site's number counts its element's sites in the structure's order."], "caution": "Some of these results are doubtful; see the notes after them.", "values": {"sites": {"La": {"Vzz_1e21_V_per_m2": -5.4, "asymmetry": 0.48, "isotope": "139La", "quadrupole_coupling_size_MHz": 26.9, "highest_NQR_line_MHz": 5.63}, "Cu1": {"Vzz_1e21_V_per_m2": 0.73, "asymmetry": 0.0, "Vzz_axis": "along c", "isotope": "63Cu", "quadrupole_coupling_size_MHz": 3.87, "highest_NQR_line_MHz": 1.94}, "Cu2": {"Vzz_1e21_V_per_m2": 0.47, "asymmetry": 0.0, "Vzz_axis": "along c", "isotope": "63Cu", "quadrupole_coupling_size_MHz": 2.49, "highest_NQR_line_MHz": 1.24}, "Cu3": {"Vzz_1e21_V_per_m2": 2.38, "asymmetry": 0.14, "Vzz_axis": "at right angles to c", "isotope": "63Cu", "quadrupole_coupling_size_MHz": 12.6, "highest_NQR_line_MHz": 6.35}, "Ag": {"Vzz_1e21_V_per_m2": 10.2, "asymmetry": 0.0}, "Ga1": {"Vzz_1e21_V_per_m2": -2.72, "asymmetry": 0.0, "isotope": "69Ga", "quadrupole_coupling_size_MHz": 11.2, "highest_NQR_line_MHz": 5.61}, "Ga2": {"Vzz_1e21_V_per_m2": -0.55, "asymmetry": 0.92, "isotope": "69Ga", "quadrupole_coupling_size_MHz": 2.29, "highest_NQR_line_MHz": 1.29}}}, "structure": {"cell": {"a": 4.345, "c": 9.896}, "sites": [["La", "2g", 0, 0.5, 0.2434], ["Cu", "1a", 0, 0, 0], ["Cu", "1b", 0.5, 0.5, 0], ["Cu", "2g", 0, 0.5, 0.6344], ["Ag", "1c", 0.5, 0.5, 0.5], ["Ga", "1d", 0, 0, 0.5], ["Ga", "2g", 0, 0.5, 0.8793]], "relaxed_in": "r²SCAN", "starting_structure": "a calculated one from the Alexandria database"}, "ground_state": {"method": "r²SCAN", "program": "dft", "energy_above_hull_meV_per_atom": 46, "magnetic_order": "none"}, "notes_on_the_results": {"notes": ["At Cu2, a coarser mesh of k-points changes the gradient by 8%.", "By Löwdin's projections, Cu1's d orbitals hold 9.69 electrons, and dxy + dx²−y² − (dxz + dyz)/2 − dz² is 0.00, with z along the axis of Vzz; Cu2's d orbitals hold 9.69 electrons, and dxy + dx²−y² − (dxz + dyz)/2 − dz² is +0.01, with z along the axis of Vzz; Cu3's d orbitals hold 9.72 electrons, and dxy + dx²−y² − (dxz + dyz)/2 − dz² is −0.03, with z along the axis of Vzz. These counts move charge from anions to cations, so they compare only between sites with like neighbours, and to about 0.03 electron. A positive imbalance makes Vzz more positive, but uneven p orbitals, which aren't counted, often outweigh it.", "At La, Ag, Ga1 and Ga2, a coarser mesh of k-points may change the gradient by up to a quarter, or by 0.04 × 10²¹ V/m² where it is small.", "Where the asymmetry is near 1, Vzz's sign and axis say little."]}, "run_times": {"this_property": ["r²SCAN single point with electric field gradients (10 atoms, 2,250 k-points): 54 s on 16 vCPUs (AMD EPYC).", "r²SCAN single point with electric field gradients (10 atoms, 968 k-points): 95 s on 4 vCPUs (AMD EPYC).", "r²SCAN single point (10 atoms, 486 k-points): 70 s on 4 vCPUs (AMD EPYC).", "Together these used 25 vCPU-minutes."]}}